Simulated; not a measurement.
{"formula": "Ti2TaCo", "space_group": "P4/mmm", "property": "optical response and colour of a metal", "method": {"name": "r²SCAN", "program": "dft", "known_error": "In our tests on 21 metals, its reflectance near 633 nm missed the measured one by 4 percentage points in the median, but by 19 to 28 in copper, TiN and AuAl₂, and in an earlier test by 38 in VN."}, "notes": ["The spectrum is that of independent particles, without local fields or spin–orbit coupling. The free electrons' damping isn't calculated, but taken as 0.1 eV. The transitions between bands are smeared by 0.1 eV, and their lifetimes, which would smooth peaks and dips, are left out.", "A reflectance is a flat surface's at normal incidence, and the colour is that of its mirror reflection in daylight. They and ε are means over polarisations. The film is free-standing and has that mean ε, and the sunlight is AM1.5G. The sphere is far smaller than the wavelength, and a value for a range is a mean over photon energy. The dip is the lowest clear local minimum from 390 to 750 nm, and its place is only rough.", "These are the figures of the magnetic order that is given, and can change much with that order. The plasma energy and colour can be far off if the moments are false.", "The lowest plasmon is taken as the first energy at which ε₁ rises through zero with an ε₂ under 2, or under 5 if that zero is sharp. The strongest peak of energy loss can lie far higher. Over 8 eV ε₁ often grazes zero, so the plasmon can be many eV wide, and another zero could have counted. Its energy hasn't been tested against measurement.", "The remaining notes are on the crystal's structure and ground state.", "r²SCAN puts the magnetic metals Cr, Fe and Co too low in energy beside many of their compounds, so one that has been made can seem unstable, most of all where that element is among its competing phases.", "r²SCAN can give a metal moments that are too large, or that the real one lacks, and can choose the wrong order."], "caution": "The crystal's structure or ground state is in some doubt; see the notes after the results.", "structure": {"cell": {"a": 2.979, "c": 6.966}, "sites": [["Ti", "2g", 0, 0, 0.2838], ["Ta", "1c", 0.5, 0.5, 0], ["Co", "1d", 0.5, 0.5, 0.5]], "relaxed_in": "r²SCAN", "starting_structure": "a calculated one from the Alexandria database"}, "values": {"unscreened_plasma_energy_of_free_electrons_eV": 4.2, "least_unscreened_plasma_energy_over_polarisations_eV": 3.06, "polarisation_of_plasmon_and_onset": "across c", "lowest_plasmon_eV": 18.61, "interband_onset_eV": null, "reflectance_percent": {"450 nm": 53, "550 nm": 54, "633 nm": 57, "650 nm": 57}, "permittivity_at_633_nm": {"ε1": -0.39, "ε2": 24}, "dip_in_reflectance": {"wavelength_nm": 510, "reflectance_percent": 52}, "interband_ε2": {"0.5 eV": 63, "0.75 eV": 53, "1 eV": 41, "1.25 eV": 37, "1.5 eV": 35, "2 eV": 23, "3 eV": 22, "5 eV": 12}, "plasmonic_quality_−ε1/ε2_at_633_nm": 0.02, "colour_CIELAB": {"L*": 79, "a*": 3, "b*": 1, "C*": 3}, "sunlight_absorbed_by_an_opaque_piece_percent": 40, "daylight_through_a_10_nm_film_percent": 21, "width_of_hyperbolic_range_eV": 0.0, "absorption_of_a_small_sphere_in_water_um2_per_um3": {"400 to 700 nm": 12, "700 to 1350 nm": 4.1}, "mean_interband_ε2_from_800_to_2500_nm": 45}, "ground_state": {"method": "r²SCAN", "program": "dft", "energy_above_hull_meV_per_atom": 41, "magnetic_order": "ferromagnetic", "kind_of_order_is_decided_in_this_method": false}, "notes_on_the_results": {"notes": ["The free electrons' plasma energy is 4.20 eV (4.7 across c and 3.1 along c). The plasmon is given for light polarised across c, where the crystal conducts best. That polarisation's ε₁ first rises through zero at 2.29 eV, but with an ε₂ of 19 that is too damped to count as a plasmon. The lowest zero that is sharp, or has little loss, is the plasmon at 18.61 eV.", "For light polarised across c, the ε₂ of the transitions between bands is already over 1 at 0.3 eV, the lowest energy that is looked at, so no onset is given. A clear window, in which it stays under 1 just above the plasmon, is looked for only where the plasmon lies under 5 eV.", "At 633 nm, by axis, ε is −1.8 + 24i across c and 2.5 + 23i along c. Depending on the polarisation, it reflects 58% across c and 54% along c, a contrast of 4 points.", "The absorption of a small sphere of it in water has no strong, clear peak between 0.5 and 5 eV, but rises to 43 μm² per μm³ by 5 eV. The sphere's plasmon needs ε₁ near −3.5 and a small ε₂.", "From 1.84 eV to 2.28 eV, ε₁ is negative for one polarisation and positive for another, and that is the widest of several such stretches. But to count as hyperbolic it has to be larger in size than ε₂ in both, and no such range is 0.05 eV wide. Within that stretch it comes nearest at 2.12 eV, where ε is −2.1 + 22i across c and 3.1 + 23i along c.", "The remaining notes are on the crystal's structure and ground state.", "The magnetic order is undecided, since the lowest states are too close to rank with confidence."]}, "run_times": {"this_property": ["r²SCAN single point with independent-particle optics (4 atoms, 3,872 k-points, 968-point k-mesh for the optics, 69 bands, k·p interpolation between the k-points, spin-polarised): 1.7 min on 4 vCPUs (AMD EPYC)."]}}